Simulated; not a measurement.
{"title": "Selective deposition: binding and first reactions of BuSH [butanethiol] on dried amorphous SiO₂, with strained, exposed Si and 1.4 free OH per nm²", "notation": "A star marks what is bound to the surface.", "series": [{"series": "Selective deposition: BuSH [butanethiol] on each surface", "what_changes": "the surface"}, {"series": "Selective deposition: each inhibitor on dried amorphous SiO₂, with strained, exposed Si and 1.4 free OH per nm²", "what_changes": "the inhibitor"}], "method": {"slab": "The slab was cut from a glass that the learned potential PET-MAD-S 1.6 quenched from the melt, and that r²SCAN+rVV10 relaxed to zero stress. Its lower part is held, and the cut bonds there are capped with H or OH. That potential chose which silanols to condense, and annealed the top, and r²SCAN+rVV10 then chose among several forms. For this record DFT relaxed all but the 34 held atoms of the slab's 95 (Si₂₉H₈O₅₈), in a periodic cell of 12.05 by 12.04 Å at 91° (1.45 nm²) that is 30 Å high.", "dft": "Plane-wave PAW DFT, with a cutoff of 540 eV (around which the plane waves fade out), the Γ point alone, Gaussian smearing of 0.01 eV and a dipole correction. Each gas is one molecule in a box, at the same cutoff. Structures were converged on r²SCAN+rVV10's own forces, to 0.03 eV/Å unless a doubt says otherwise, by our optimiser, in which a learned potential only chooses the next point. Each energy is then a single point with a search for lower electronic states, magnetic ones included. The values in HSE06-D3(BJ), optB88-vdW, rev-vdW-DF2 and ωB97M-V are such single points on r²SCAN+rVV10's structures, and not those methods' own minima or saddles.", "search_for_poses": "Poses of the whole molecule were proposed by the learned potential PET-MAD-S 1.6.0 and another learned potential, from 240 starts and by brief heating. DFT relaxed 7 of the lowest. The bound state is the lowest that stayed whole, of those and of the reactions' own starts, and a lower one may exist.", "search_for_reactions": "The sorts of reaction were chosen by rule, from the molecule's groups and the face's sites. Each was searched with the potential PET-MAD (PET-MAD-S 1.6, learned from r²SCAN without spin), with D3(BJ) added, from many docked starts at a few sites of each kind and from the lowest poses, by climbing from half-made bonds and by driving them. A second search with a learned potential proposed further paths. DFT followed the likeliest paths of the likeliest sorts, going by their tops and by how firmly their products are held. A product is its own path's, and a lower one may lie at another site. A saddle has a negative curvature in DFT, and was followed down on both sides. No barrier was searched for between the gas, the bound state and a path's own start, unless its outcome or doubts say so. A lower path, or another reaction altogether, may exist.", "warnings": "The optimiser's points go through the program's interface for dynamics, which can warn of a trajectory's energy whenever the search jumps to an unrelated structure. A real change of electronic state at a given structure shows against its single point, and is then listed as a doubt.", "states": "All of these are r²SCAN+rVV10's, unless a key names another method. An atom's number is its place in the cell, and a bonded neighbour is any atom within about 1.3 times the sum of the covalent radii, which at a saddle can be a mere contact. Energies count from the surface before the step, with any arriving gas far away. An imaginary wavenumber is from DFT's curvature along a direction that the optimiser's model gave, so its size is a lower limit. A slab's gap and edges are those of the whole thin slab at its k-points, surface states and underside included, so they aren't the material's own. Where a molecule has no bound empty level, its LUMO is a state of its box. The dipole is the whole cell's, and is positive where its positive end is on top. Lists of vibrations hold the other atoms still, and so can give a smaller imaginary one. Positions are those of the molecule and the atoms that hold it, with the vacuum along +z."}, "known_errors": ["This method's transition states missed our check against measurements: r²SCAN+rVV10 put 18 of 19, mostly of small molecules on silicon and metals, lower against the gas than experiments do, and was off by 0.38 eV on average (76% of their mean size, or 3.7 decades in a rate at 250 °C), and rev-vdW-DF2 by 0.30 eV (59%). A second check judged r²SCAN+rVV10's mean errors by pass marks that we fixed beforehand. Its measurements are mostly of small molecules, and its desorptions mostly of weakly bound ones, near 200 K. The 55 free-energy barriers to desorption from metals were 22% off, mostly too high, which passes, but is no better than guessing one value for all (rev-vdW-DF2 was 30% off, mostly too low, and misses). Without Au and Ag r²SCAN+rVV10's error is 32%, which would miss. The 31 on bare oxides and graphite were 18% off, which passes (rev-vdW-DF2 was 29% off, and misses). The 20 prefactors of desorption were 1.5 decades off, mostly too high, which only just passes, but is no better than guessing one value for all. The 16 free-energy barriers to a first reaction on metals were 26% off, mostly too low, which misses (rev-vdW-DF2 was 26% off, mostly too low, and misses). The 14 free-energy barriers to a layer's decomposition on metals were 51% off, mostly too high, which misses, and is no better than guessing one value for all (rev-vdW-DF2 was 50% off, and misses). The worst was four times too high, in a perfect layer that left its fragments no free site, and 3 more layers gave no value. The 10 chances that a precursor reacts at a collision were 4.2 decades off, too high in 8, which misses, and is no better than guessing one value for all (rev-vdW-DF2 was 4.0 decades off, too high in 8, and misses). About half of those references are our estimates from the dose that saturates a face, whereas the calculation is for its best site. The 12 chances that H₂ or CH₄ reacts at a collision with a metal were 1.6 decades off, too high in 12, which passes (rev-vdW-DF2 was 1.0 decades off, too high in 10, and passes). The 43 full layers' densities were 27% off, which misses. On metals the outcome was right for 42 of 43 molecules that react on heating, and 18 of 27 that leave whole, which misses. Another 5 of its slowest cases hadn't ended. No rate was checked for a precursor of Mo, Ru or Hf, on a native oxide, or for any precursor on a layer.", "In r²SCAN+rVV10, 39 bound states moved by 0.02 eV on average (1% of the binding), and by 0.2 eV at most. The tops of 34 fastest reactions moved by 0.11 eV (11% of the barrier): four were lower by 0.1 to 0.5 eV, and three were higher, the worst by 0.8 and 1.2 eV. Once a slower reaction's top fell by 0.5 eV, which made it the fastest. Both searches share their potentials and their rules for sites, so they can miss the same path.", "Outside the rates, energies are electronic ones, extrapolated to no smearing, with no zero-point, thermal or entropy terms and no spin–orbit coupling. They hold for this slab and coverage, and the slab's size wasn't varied for this case.", "The face is one ideal slab, without steps, defects or impurities other than any that its description names, and it carries one such molecule in each cell.", "These are calculated steps on ideal slabs, and no forecast of whether or where a film grows, even where the methods agree. A rule that we built on such steps called 22 of 50 published cases of selective deposition rightly (44%), where always saying “no selectivity” gets 25.", "The dried SiO₂ slab isn't in its lowest form. The values here count from the slab as it was prepared, unless they say otherwise."], "doubts": ["This is one patch of 1.5 nm² of one glass, whose sites differ from each other and from other patches'. It has strained small rings, and hollows about 5 Å deep. Its two silanols are a vicinal pair, with no hydrogen bond. One top Si is strongly flattened, and may be unusually reactive."], "binding": {"value": {"quantity": "adsorption energy, which is negative where it binds. With its sign turned it's the barrier to desorption, if none lies in the way of adsorption", "eV": {"HSE06-D3(BJ)": -1.27, "optB88-vdW": -1.35, "rev-vdW-DF2": -1.13, "ωB97M-V": -1.17}}, "relaxed_poses_above_the_lowest_in_r²SCAN+rVV10_eV": "0.00, 0.02, 0.03, 0.04, 0.40, 0.41, 0.46. These are the relaxations' own energies, before any search for a lower magnetic state.", "held_by": "1 bond between its S and the face's Si", "shortest_distances_Å": {"its S to the face's Si": 2.32}, "states": {"the surface alone": {"bonded_neighbours_Å": {"Si71": "O65 1.65, O66 1.66, O78 1.67, O90 1.69", "O78": "Si74 1.64, Si71 1.67"}, "bader_charges_e": {"Si71": 3.31, "O78": -1.66}, "gap_eV": {"r²SCAN+rVV10": 5.8, "HSE06-D3(BJ)": 6.91}, "band_edges_from_the_vacuum_eV": {"r²SCAN+rVV10": {"highest_filled": -8.0, "lowest_empty": -2.2}, "HSE06-D3(BJ)": {"highest_filled": -8.93, "lowest_empty": -2.02}}, "dipole_e_Å": -0.41}, "the free molecule": {"bonded_neighbours_Å": {"S100": "H110 1.34, C99 1.82"}, "bader_charges_e": {"S100": 0.0}, "homo_lumo_gap_eV": {"r²SCAN+rVV10": 5.37, "HSE06-D3(BJ)": 5.76}}, "the bound molecule": {"bonded_neighbours_Å": {"Si71": "O65 1.69, O78 1.73, O90 1.73, O66 1.73, S100 2.32", "O78": "Si74 1.60, Si71 1.73", "S100": "H110 1.35, C99 1.84, Si71 2.32"}, "bader_charges_e": {"Si71": 3.27, "O78": -1.67, "S100": -0.14, "sum over the atoms from the gas": 0.1}, "gap_eV": {"r²SCAN+rVV10": 5.44, "HSE06-D3(BJ)": 6.51}, "dipole_e_Å": 0.2}}, "vibrations": {"method": "r²SCAN+rVV10, harmonic, with imaginary wavenumbers written as negative", "moving_atoms": "C4H10SSi", "zero_point_energy_less_the_reactants_eV": 0.07, "wavenumbers_per_cm": [3127, 3123, 3096, 3068, 3060, 3048, 3028, 2996, 2988, 2655, 1503, 1488, 1484, 1476, 1462, 1400, 1373, 1337, 1325, 1305, 1257, 1227, 1128, 1105, 1066, 1026, 941, 914, 876, 784, 741, 707, 654, 593, 545, 446, 394, 333, 259, 240, 176, 163, 134, 105, 100, 83, 69, 44]}, "positions_Å": "O65 10.23 13.48 13.42; O66 10.20 11.13 13.95; Si71 9.23 12.50 14.37; Si74 7.19 14.78 14.60; O78 8.53 13.97 14.94; O90 7.72 11.68 14.49; C96 15.04 14.25 15.63; C97 13.60 14.62 15.95; C98 12.66 13.43 15.94; C99 11.30 13.82 16.49; S100 10.09 12.43 16.53; H101 15.43 13.51 16.33; H102 15.13 13.84 14.63; H103 15.69 15.13 15.68; H104 13.24 15.37 15.24; H105 13.56 15.10 16.94; H106 12.54 13.05 14.92; H107 13.08 12.62 16.54; H108 10.81 14.59 15.90; H109 11.37 14.17 17.52; H110 10.98 11.42 16.41"}, "reactions": [{"sort": "scission of its S–H bond", "equation": "BuSH → SBu* + H*, by S–H scission, opening one of the face's Si–O bonds", "reacting_bonds": {"where_the_path's_search_began": "with the molecule's H brought to an O atom bonded to two Si, and its S to a Si atom bonded to four O, across the bond between those", "bonds_to_form": ["H110–O66", "S100–Si71"], "bonds_to_break": ["S100–H110", "O66–Si71"]}, "outcome": "One saddle was found on the path. At the path's start the molecule had already made a five-fold adduct with the face. Driven back in DFT, that met no clear barrier.", "clusters": "A value “on a cluster” is the slab's in ωB97M-V, plus the named method's less ωB97M-V's on C4H16O4SSi2, which is cut from each structure around the reacting atoms, with H on its 6 cut bonds. A gas is its own cluster. Those runs are the DFT code's, all-electron and scalar-relativistic, with the functionals in x2c-TZVPPall with added diffuse functions, and with no counterpoise correction. CCSD(T) is on restricted Hartree–Fock orbitals, with a frozen core and frozen natural orbitals, in x2c-TZVPPall, and MP2 adds the step to x2c-QZVPPall with diffuse functions, without extrapolating. Whatever the cluster leaves out, such as most of a molecule's binding by dispersion, stays the hybrid's. As a test of the cut, the change from r²SCAN+rVV10 to ωB97M-V in the barrier differs by 0.00 eV between cluster and slab, or 1% of that value.", "values": [{"quantity": "barrier, from the bound molecule to the highest saddle", "eV": {"r²SCAN+rVV10": 0.49, "HSE06-D3(BJ)": 0.51, "optB88-vdW": 0.48, "rev-vdW-DF2": 0.44, "ωB97M-V": 0.63}, "agreement": "The slab's 5 methods with dispersion span 0.19 eV, or 39% of r²SCAN+rVV10's value."}, {"quantity": "energy of the highest saddle, from the reactants apart", "eV": {"r²SCAN+rVV10": -0.72, "CCSD(T) on a cluster": -0.49, "HSE06-D3(BJ)": -0.76, "optB88-vdW": -0.87, "rev-vdW-DF2": -0.69, "ωB97M-V": -0.54}, "agreement": "The slab's 5 methods with dispersion agree on the sign, and span 0.33 eV, or 46% of r²SCAN+rVV10's value."}, {"quantity": "reaction energy with all the products on the surface, from the reactants apart", "eV": {"r²SCAN+rVV10": -2.0, "CCSD(T) on a cluster": -1.96, "HSE06-D3(BJ)": -2.14, "optB88-vdW": -2.08, "rev-vdW-DF2": -1.85, "ωB97M-V": -1.98}, "agreement": "The slab's 5 methods with dispersion agree on the sign, and span 0.29 eV, or 15% of r²SCAN+rVV10's value."}], "states": [{"state": "the path's start", "is": "a minimum", "lengths_Å": {"H110–O66": 2.6, "S100–Si71": 2.32, "S100–H110": 1.35, "O66–Si71": 1.73}, "bonded_neighbours_Å": {"O66": "Si57 1.63, Si71 1.73", "Si71": "O65 1.69, O90 1.73, O78 1.73, O66 1.73, S100 2.32", "S100": "H110 1.35, C99 1.84, Si71 2.32", "H110": "S100 1.35"}, "bader_charges_e": {"O66": -1.66, "Si71": 3.27, "S100": -0.14, "H110": 0.02, "sum over the atoms from the gas": 0.1}, "gap_eV": {"r²SCAN+rVV10": 5.45, "HSE06-D3(BJ)": 6.51}, "dipole_e_Å": 0.21}, {"state": "the saddle", "is": "a saddle", "energy_eV": -0.72, "lengths_Å": {"H110–O66": 1.43, "S100–Si71": 2.24, "S100–H110": 1.49, "O66–Si71": 2.02}, "angles_deg": {"S100–H110–O66": 133, "Si71–O66–H110": 78, "H110–S100–Si71": 70, "O66–Si71–S100": 77}, "imaginary_wavenumber_per_cm": 777, "bonded_neighbours_Å": {"O66": "Si57 1.64, Si71 2.02", "Si71": "O65 1.66, O78 1.69, O90 1.69, O66 2.02, S100 2.24", "S100": "H110 1.49, C99 1.84, Si71 2.24", "H110": "S100 1.49"}, "bader_charges_e": {"O66": -1.54, "Si71": 3.24, "S100": -0.52, "H110": 0.35, "sum over the atoms from the gas": 0.02}, "gap_eV": {"r²SCAN+rVV10": 5.62, "HSE06-D3(BJ)": 6.5}, "dipole_e_Å": 0.04}, {"state": "the path's end", "is": "a minimum", "energy_eV": -2.0, "lengths_Å": {"H110–O66": 0.97, "S100–Si71": 2.11, "S100–H110": 2.26, "O66–Si71": 3.16}, "bonded_neighbours_Å": {"O66": "H110 0.97, Si57 1.61", "Si71": "O78 1.62, O65 1.64, O90 1.66, S100 2.11", "S100": "C99 1.85, Si71 2.11", "H110": "O66 0.97"}, "bader_charges_e": {"O66": -1.48, "Si71": 3.23, "S100": -0.79, "H110": 0.61, "sum over the atoms from the gas": -0.05}, "gap_eV": {"r²SCAN+rVV10": 4.83, "HSE06-D3(BJ)": 5.61}, "dipole_e_Å": -0.15}], "vibrations_at_its_top": {"method": "r²SCAN+rVV10, harmonic, with imaginary wavenumbers written as negative", "moving_atoms": "C4H10OSSi", "zero_point_energy_less_the_reactants_eV": -0.02, "wavenumbers_per_cm": [3119, 3113, 3092, 3062, 3052, 3040, 3024, 3004, 2989, 1654, 1502, 1488, 1485, 1477, 1467, 1400, 1375, 1335, 1325, 1307, 1255, 1227, 1128, 1098, 1067, 1034, 975, 927, 905, 785, 763, 742, 699, 641, 551, 512, 401, 396, 389, 328, 265, 247, 213, 174, 143, 121, 101, 85, 66, 45, -751]}, "positions_Å": {"the saddle": "Si57 11.43 10.61 12.88; O65 10.18 13.39 13.42; O66 10.34 11.00 14.03; Si71 9.16 12.59 14.47; O78 8.50 14.07 14.95; O90 7.72 11.71 14.50; C96 15.08 14.31 15.63; C97 13.62 14.58 15.97; C98 12.75 13.32 15.93; C99 11.36 13.64 16.44; S100 10.21 12.20 16.42; H101 15.52 13.58 16.32; H102 15.18 13.91 14.62; H103 15.67 15.22 15.69; H104 13.21 15.31 15.27; H105 13.55 15.02 16.97; H106 12.69 12.95 14.90; H107 13.20 12.53 16.54; H108 10.88 14.44 15.86; H109 11.38 13.96 17.48; H110 10.76 11.32 15.36", "the path's end": "Si57 11.69 10.34 12.71; O65 10.02 13.26 13.46; O66 10.66 10.36 13.95; Si71 8.98 12.93 14.69; O78 8.39 14.42 14.98; O90 7.65 11.93 14.59; C96 14.98 14.35 15.66; C97 13.52 14.62 16.01; C98 12.64 13.38 15.91; C99 11.26 13.68 16.47; S100 10.08 12.26 16.36; H101 15.42 13.61 16.33; H102 15.08 13.99 14.64; H103 15.58 15.26 15.74; H104 13.12 15.39 15.35; H105 13.46 15.03 17.03; H106 12.55 13.07 14.86; H107 13.09 12.55 16.46; H108 10.81 14.54 15.98; H109 11.31 13.91 17.53; H110 10.84 10.83 14.78"}}], "other_sorts_that_were_searched": [{"sort": "condensation of its S–H with the face's O–H group", "equation": "OH* + BuSH → SBu* + H₂O", "outcome": "The potential ranked it behind those above, so DFT didn't follow it."}], "rates": {"about": "Rates are by transition-state theory, from each named method's energies on r²SCAN+rVV10's structures, with a value for each temperature. The spread is the range of the methods' logarithms. rev-vdW-DF2 and optB88-vdW are close kin, so their agreement shows little. Gases are ideal, with their translation, rigid rotation, symmetry number and spin. Calculated vibrations are r²SCAN+rVV10's harmonic ones, of the whole molecule and of the surface's light atoms that it engages. A small imaginary one counts as real, and any under 50 cm⁻¹ is raised to that. Every site is taken to cover 0.2 nm², to match the calculated one, to ignore its neighbours and to trap each molecule that strikes it while it's empty. Desorption follows from that by detailed balance. “At once” marks a constant over kT/h, about 10¹³ s⁻¹, where this theory fails and no spread is given. A reaction's rate is how fast an unreacted site is converted for good, if that were its only reaction. A product can fall back until its by-product leaves, or until a further step uses it up, which is assumed to take a second. Only the time that a site spends unreacted is counted, so a rate can exceed that step's. The rate includes the wait for a molecule, so it can't exceed the collisions, and methods that all reach that limit may still differ on the barrier. Tunnelling, other conformers and a weakly bound molecule's free gliding are left out, so the spread isn't the whole error. These are single steps on an ideal face, and not rates of growth.", "celsius": [150, 250, 350, 450], "gas_pressure_Pa": 10, "log10_collisions_with_a_site_per_second": [4.4, 4.4, 4.3, 4.3], "the_whole_molecule": {"vibrations": "calculated", "entropy_of_adsorption_J_per_mol_K_at_250_C_and_1_bar": -192, "desorption": {"log10_prefactor_per_second_at_250_C": 18.2, "arrhenius_activation_energy_eV_at_250_C": {"r²SCAN+rVV10": 1.08, "rev-vdW-DF2": 1.0, "optB88-vdW": 1.22, "HSE06-D3(BJ)": 1.15, "ωB97M-V": 1.05}, "log10_rate_constant_per_second": {"rev-vdW-DF2": [6.2, 8.5, 10.1, 11.2], "optB88-vdW": [3.6, 6.4, 8.3, 9.6], "HSE06-D3(BJ)": [4.5, 7.2, 8.9, 10.2], "ωB97M-V": [5.7, 8.1, 9.7, 10.8]}}, "log10_share_of_sites_taken_if_it_did_not_react": {"r²SCAN+rVV10": [-0.9, -3.4, -5.1, -6.3], "rev-vdW-DF2": [-1.8, -4.1, -5.7, -6.8], "optB88-vdW": [-0.1, -2.0, -3.9], "HSE06-D3(BJ)": [-0.4, -2.8, -4.6, -5.8], "ωB97M-V": [-1.3, -3.7, -5.4, -6.5]}}, "reactions": [{"equation": "BuSH → SBu* + H*, by S–H scission, opening one of the face's Si–O bonds", "note": "By r²SCAN+rVV10 at 250 °C its product mostly falls back, so its rate rests on the assumed further step, and would be higher if that is quicker.", "vibrations": "calculated", "over_its_transition_state_from_the_bound_molecule": {"log10_prefactor_per_second_at_250_C": 12.9, "arrhenius_activation_energy_eV_at_250_C": {"r²SCAN+rVV10": 0.42, "rev-vdW-DF2": 0.37, "optB88-vdW": 0.41, "HSE06-D3(BJ)": 0.44, "ωB97M-V": 0.56}, "log10_rate_constant_per_second": {"r²SCAN+rVV10": [7.9, 8.8, 9.5, 10.0], "rev-vdW-DF2": [8.5, 9.3, 9.9, 10.3], "optB88-vdW": [8.1, 9.0, 9.6, 10.1], "HSE06-D3(BJ)": [7.7, 8.7, 9.3, 9.8], "ωB97M-V": [6.2, 7.5, 8.4, 9.0], "spread": [2.3, 1.8, 1.5, 1.3]}}, "log10_reverse_rate_constant_per_second": {"r²SCAN+rVV10": [-1.1, 1.6, 3.4, 4.7], "rev-vdW-DF2": [0.4, 2.8, 4.4, 5.6], "optB88-vdW": [-0.2, 2.3, 4.0, 5.2], "HSE06-D3(BJ)": [-2.2, 0.7, 2.6, 4.0], "ωB97M-V": [-2.9, 0.1, 2.2, 3.6], "spread": [3.3, 2.7, 2.2, 2.0]}, "log10_rate_of_first_reaching_its_product_per_site_per_second": {"r²SCAN+rVV10": [4.4, 4.3, 4.1, 3.6], "rev-vdW-DF2": [4.4, 4.3, 3.9, 3.4], "optB88-vdW": [4.4, 4.4, 4.3, 4.2], "HSE06-D3(BJ)": [4.4, 4.4, 4.2, 3.8], "ωB97M-V": [4.3, 3.7, 3.0, 2.5], "spread": [0.1, 0.7, 1.3, 1.7]}, "log10_rate_per_site_per_second": {"r²SCAN+rVV10": [4.4, 3.8, 1.0, -1.0], "rev-vdW-DF2": [4.4, 2.4, -0.2, -2.1], "optB88-vdW": [4.4, 4.2, 1.7, -0.4], "HSE06-D3(BJ)": [4.4, 4.3, 2.1, -0.1], "ωB97M-V": [4.3, 3.4, 0.8, -1.2], "spread": [0.1, 1.9, 2.3, 2.0]}}]}, "run_times": ["placing of the adsorbate's starts, by geometry alone: 3 s on 4 vCPUs (AMD EPYC).", "relaxations with a learned potential, and not DFT, 2 runs (110 atoms): 1 to 31 s each on one shared H100.", "anneals by molecular dynamics, and relaxations with a learned potential, and not DFT, 2 runs (110 atoms): 31 to 41 s each on one shared H100.", "search for poses with the learned potential PET-MAD-S 1.6.0 and D3 (110 atoms): 980 s on 16 vCPUs (Intel Xeon).", "r²SCAN+rVV10 relaxation, with the learned potential PET-MAD choosing the steps, 12 runs (95 to 110 atoms): 47 to 184 s each on 16 vCPUs (AMD EPYC, Intel Xeon).", "r²SCAN+rVV10 single point, with a search for lower electronic states, 10 runs (95 to 110 atoms): 51 to 210 s each on 16 vCPUs (AMD EPYC, Intel Xeon).", "r²SCAN+rVV10 relaxation of a molecule in the DFT code, with the learned potential PET-MAD choosing the steps (15 atoms): 25 s on 8 vCPUs (AMD EPYC).", "r²SCAN+rVV10 single point of a molecule in the DFT code, with a search for lower electronic states (15 atoms): 36 s on 8 vCPUs (AMD EPYC).", "search for the step's paths with the learned potential PET-MAD and D3(BJ), 2 runs (110 atoms): 2,936 to 5,086 s each on 16 vCPUs (AMD EPYC).", "first guesses at the step's saddles with the learned potential PET-MAD and D3(BJ), 2 runs (110 atoms): 600 to 678 s each on 16 vCPUs (AMD EPYC).", "searches for saddles and their ends with a learned potential, and not DFT, 6 runs (110 atoms): 30 to 297 s each on one shared H100.", "turning groups about their bonds, with no energies, 2 runs: 2 s each on 4 vCPUs (AMD EPYC).", "checks of the proposed structures with the learned potential PET-MAD and D3(BJ), 2 runs (110 atoms): 147 to 212 s each on 8 vCPUs (Intel Xeon).", "r²SCAN+rVV10 search for saddles and their ends in the DFT code, with the learned potential PET-MAD choosing the steps (110 atoms): 844 s on 32 vCPUs (Intel Xeon).", "rev-vdW-DF2 single point of a molecule in the DFT code, with a search for lower electronic states (15 atoms): 18 s on 8 vCPUs (AMD EPYC).", "optB88-vdW single point of a molecule in the DFT code, with a search for lower electronic states (15 atoms): 18 s on 8 vCPUs (AMD EPYC).", "HSE06-D3(BJ) single point of a molecule in the DFT code, with a search for lower electronic states (15 atoms): 21 s on 8 vCPUs (AMD EPYC).", "ωB97M-V single point of a molecule in the DFT code, with a search for lower electronic states (15 atoms): 61 s on 8 vCPUs (AMD EPYC).", "rev-vdW-DF2 single point, with a search for lower electronic states, 2 runs (95 to 110 atoms): 39 to 182 s each on 16 vCPUs (AMD EPYC, Intel Xeon).", "optB88-vdW single point, with a search for lower electronic states, 2 runs (95 to 110 atoms): 40 to 48 s each on 16 vCPUs (AMD EPYC).", "HSE06-D3(BJ) single point, with a search for lower electronic states, 2 runs (95 to 110 atoms): 174 to 192 s each on 16 vCPUs (AMD EPYC).", "ωB97M-V single point, with a search for lower electronic states, 2 runs (95 to 110 atoms): 436 to 1,303 s each on 16 vCPUs (AMD EPYC, Intel Xeon).", "rev-vdW-DF2 single points on 3 structures in the DFT code, with a search for lower electronic states (110 atoms): 266 s on 16 vCPUs (AMD EPYC).", "optB88-vdW single points on 3 structures in the DFT code, with a search for lower electronic states (110 atoms): 134 s on 16 vCPUs (AMD EPYC).", "HSE06-D3(BJ) single points on 3 structures in the DFT code, with a search for lower electronic states (110 atoms): 794 s on 16 vCPUs (Intel Xeon).", "ωB97M-V single points on 3 structures in the DFT code, with a search for lower electronic states (110 atoms): 3,309 s on 16 vCPUs (Intel Xeon).", "r²SCAN+rVV10 force constants by finite differences in the DFT code, 8 runs (95 to 110 atoms): 200 to 1,354 s each on 16 vCPUs (AMD EPYC, Intel Xeon).", "r²SCAN+rVV10 force constants by finite differences in the DFT code (15 atoms): 478 s on 8 vCPUs (AMD EPYC).", "single points of a molecule or a capped cluster in HSE06-D3(BJ), ωB97M-V, r²SCAN+rVV10, in a triple-zeta basis, in the DFT code, 5 runs (12 to 27 atoms): 7 to 26 s each on 8 vCPUs (AMD EPYC, Intel Xeon).", "CCSD(T) of a molecule or a capped cluster in a triple-zeta basis, with MP2 in a quadruple-zeta one, in the DFT code (12 atoms): 127 s on 16 vCPUs (Intel Xeon).", "CCSD(T) of a molecule or a capped cluster in a triple-zeta basis, with MP2 in a quadruple-zeta one, in the DFT code (15 atoms): 68 s on 8 vCPUs (AMD EPYC).", "CCSD(T) of a molecule or a capped cluster in a triple-zeta basis, with MP2 in a quadruple-zeta one, in the DFT code, 3 runs (27 atoms): 109 to 148 s each on 32 vCPUs (AMD EPYC, Intel Xeon).", "r²SCAN+rVV10 search for saddles and their ends in the DFT code, with the learned potential PET-MAD choosing the steps (110 atoms): 324 s on 16 vCPUs (AMD EPYC)."]}